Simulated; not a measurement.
{"formula": "C2H7MnO8P", "space_group": "P2_1/c", "property": "magnetic ground state among collinear orders", "method": {"name": "r²SCAN+U+rVV10 (U = 1.7 eV on Mn)", "program": "dft", "known_error": "On oxides and halides with a U in our tests, it told rightly whether a magnet has a net moment or is an antiferromagnet in 158 of 184, missed measured ordered moments by 0.3 μB on average, and gave an order to 10 of 11 that really have none. Its competing phases and elements may have used any of our builds. Put on one zero, their energies agreed within 0.13 meV per atom in nine of ten, but about one magnetic run in fifty ended in another state."}, "notes": ["The moments are spins alone, and a site's is that within a sphere whose radius is about 0.4 of its atom's shortest bond.", "In our tests on oxides, the gap in r²SCAN with a U missed measured ones by 0.5 eV on average, and was about as often too wide as too narrow."], "caution": "Some of these results are doubtful; see the notes after them.", "values": {"magnetic_order": "antiferromagnetic", "kind_of_order_is_decided_in_this_method": false, "net_moment_μB_per_formula_unit": 0.0, "site_moments_μB": {"Mn": [4.18, -4.18]}, "list_of_orders": [{"order": "the ground state's order (spins opposed in none of the Mn–Mn pairs at 5.03 Å, none at 5.12 Å and all at 5.29 Å)", "energy_meV_per_magnetic_atom": -0.2}, {"order": "spins opposed in all of the Mn–Mn pairs at 5.03 Å, all at 5.12 Å and all at 5.29 Å", "energy_meV_per_magnetic_atom": -0.2}, {"order": "spins opposed in all of the Mn–Mn pairs at 5.03 Å, all at 5.12 Å and half at 5.29 Å", "energy_meV_per_magnetic_atom": -0.2}, {"order": "spins opposed in none of the Mn–Mn pairs at 5.03 Å, none at 5.12 Å and half at 5.29 Å", "energy_meV_per_magnetic_atom": -0.2}, {"order": "parallel spins", "energy_meV_per_magnetic_atom": 0}]}, "structure": {"cell": {"a": 5.742, "b": 15.526, "c": 7.801, "beta": 108.91}, "sites": [["Mn", "4e", 0.237, 0.1347, 0.4855], ["H", "4e", 0.0256, 0.7256, 0.7605], ["H", "4e", 0.0472, 0.5714, 0.8225], ["H", "4e", 0.2199, 0.6301, 0.9748], ["H", "4e", 0.2195, 0.6936, 0.5007], ["H", "4e", 0.2742, 0.0708, 0.9955], ["H", "4e", 0.4596, 0.5213, 0.1512], ["H", "4e", 0.445, 0.5531, 0.7108], ["C", "4e", 0.1394, 0.5731, 0.3596], ["C", "4e", 0.2086, 0.6677, 0.3677], ["P", "4e", 0.4876, 0.1792, 0.1641], ["O", "4e", 0.0201, 0.0446, 0.2811], ["O", "4e", 0.0342, 0.7138, 0.2242], ["O", "4e", 0.0567, 0.6282, 0.8808], ["O", "4e", 0.258, 0.5284, 0.4933], ["O", "4e", 0.2869, 0.1363, 0.0005], ["O", "4e", 0.4351, 0.2264, 0.666], ["O", "4e", 0.4576, 0.0415, 0.6626], ["O", "4e", 0.4889, 0.6327, 0.1585]], "relaxed_in": "r²SCAN+U+rVV10 (U = 1.7 eV on Mn)", "starting_structure": "a measured one from the Crystallography Open Database"}, "ground_state": {"method": "r²SCAN+U+rVV10", "program": "dft", "energy_above_hull_meV_per_atom": 94}, "notes_on_the_results": {"notes": ["By their coarse meshes of k-points, the list's energies can be several meV off.", "The lowest orders that were compared lie within 1 meV per magnetic atom of each other, so in this method the crystal would order only below about 10 K, if at all, unless other pairs of spins couple more strongly.", "The magnetic order is undecided, since the lowest states are too close to rank with confidence. One of them has a net moment of 2.5 μB per formula unit, and the values are for another. Spins are parallel out to 5.12 Å, and opposed in all of the Mn–Mn pairs at 5.29 Å and in none at 5.74 Å. The spins form alternating (001) layers, 3.7 Å apart.", "This is the lowest state found from 13 collinear starts. The list's distances and energies, per Mn, are from rougher runs with fewer k-points, on the structure relaxed from parallel spins. With the full k-points, and relaxed only where that promised a gain, this state lies 0.2 meV per Mn below parallel spins. Relaxing this order promised next to no gain, so its structure is the one to which the parallel start relaxed. In the rougher runs, an opposed order at −0.2 meV per Mn has a gap in r²SCAN+U+rVV10 that is 0.08 eV wider than parallel spins'. The list leaves out further states, from −0.2 up."]}}